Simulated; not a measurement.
{"formula": "CdCr2S4", "space_group": "Fd-3m", "property": "sound speeds, the Debye temperature, and rough estimates of the thermal conductivity", "method": {"name": "Christoffel's equation for sound, starting from the crystal as relaxed in revPBE", "program": "dft", "run_in": "revPBE", "by_quantity": ["Debye temperature, longitudinal speed of sound, transverse speed of sound: revPBE, from the elastic constants"], "in_general": "The elastic constants, from strained cells in the ground state's own method, give the speeds and the Debye temperature. Cahill's model gives the conductivity of a glass, and Slack's formula a rough one for the crystal, with no scattering calculated and the anharmonicity guessed from Poisson's ratio. In our test on 51 measured crystals, with r²SCAN's elastic constants, Slack's was typically off by a factor of 2.6, either way. The ground state's own program gives the stresses. Our own scripts fit the elastic constants to them, and apply the published formulas."}, "structure": {"origin_choice": 2, "cell": {"a": 10.398}, "sites": [["Cd", "8a", 0.125, 0.125, 0.125], ["Cr", "16d", 0.5, 0.5, 0.5], ["S", "32e", 0.2662, 0.2662, 0.2662]], "relaxed_in": "revPBE", "starting_structure": "a measured one from the Crystallography Open Database"}, "values": {"longitudinal_sound_speed_of_a_polycrystal_in_km/s": 5.37, "shear_sound_speed_of_a_polycrystal_in_km/s": 2.78, "Debye_mean_of_the_sound_speeds_in_km/s": 3.09, "highest_sound_speed_in_any_direction_in_km/s": 5.64, "lowest_sound_speed_in_any_direction_in_km/s": 2.3, "acoustic_impedance_of_a_polycrystal_in_MRayl": 21.9, "Debye_temperature_from_the_elastic_constants_in_K": 338, "least_lattice_thermal_conductivity_at_300_K_by_Cahill's_model_in_W/(m_K)": 0.75, "lattice_thermal_conductivity_at_300_K_by_Slack's_formula_in_W/(m_K)": 2.6}, "notes_on_the_results": {"notes": ["Sound, from the elastic constants by the DFT code's revPBE: in a polycrystal 5.37 km/s lengthwise and 2.78 in shear, from a bulk modulus of 75.7 GPa, a shear modulus of 31.4 GPa and a density of 4.07 g/cm³. Its acoustic impedance is 21.9 MRayl.", "The three waves' speeds in km/s are 5.06, 3.15 and 3.15 along a. Over all directions they range from 2.30 to 5.64.", "Debye temperature: 338 K, from a mean speed of 3.09 km/s, which is over the single crystal's directions and weights the slowest waves most.", "Cahill's model gives 0.75 W/(m K) at 300 K for the conductivity that its lattice would have as a glass, which is roughly the least that it could have.", "Slack's formula gives 2.6 W/(m K) at 300 K, for 14 atoms in the primitive cell and a Grüneisen parameter of 1.89, which is only guessed from Poisson's ratio, 0.32. No scattering of phonons was calculated."]}, "run_times": {"this_calculation": ["revPBE relaxation in a fixed cell for the elastic constants, 3 runs (14 atoms, 6×6×6 k-mesh, spin-polarised): from 8 s (1 step) to 77 s (4 steps) on 16 vCPUs (AMD EPYC), summing to 1.9 min."]}}